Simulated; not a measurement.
{"formula": "SrBiO2Br", "space_group": "Cmcm", "property": "point defect", "of": {"defect": "Sn on Bi's site"}, "method": {"name": "HSE06 supercell at one k-point, with the atoms held where r²SCAN left them after a search in PBEsol, and corrected for its size", "program": "VASP 6.6.1, with our DFT code for the band gap and the permittivities, and pydefect 0.10.1 for the correction"}, "notes": ["Charges from +1 to −1 were calculated, in a supercell of 60 atoms whose images lie 11.3 Å apart. There, at one mean-value k-point, away from Γ, VASP relaxed nine defect structures with PBEsol, and then, with r²SCAN, the best at each charge that the defect held. A relaxation stops, often at its first step in the second functional, once it is predicted to gain under 4 meV more in the first or 8 meV in the second, and that gain is counted. One that runs out of steps may have up to 50 meV left. The size correction (after Kumagai and Oba) uses a static permittivity of 9.1 to 16.6 by axis.", "Only the nearest neighbours are listed, so longer bonds may be left out.", "In such a compound of Bi, HSE06's gap may be too wide as well as too narrow, and the levels' depths err with it.", "The remaining notes are on the crystal's structure and ground state.", "With spin–orbit coupling a gap in r²SCAN is usually too narrow, so it needn't be nearer the real one than the gap without."], "values": {"host_band_gap_eV": 4.25, "stable_charges": [1, 0, -1], "transition_levels": [{"charges": "+1/0", "above_valence_band_eV": 1.59, "below_conduction_band_eV": 2.66}, {"charges": "0/-1", "above_valence_band_eV": 2.07, "below_conduction_band_eV": 2.18}]}, "structure": {"cell": {"a": 5.8, "b": 12.925, "c": 5.674}, "sites": [["Sr", "4c", 0, 0.1029, 0.25], ["Bi", "4c", 0, 0.4217, 0.25], ["O", "8e", 0.268, 0, 0], ["Br", "4c", 0, 0.7555, 0.25]], "relaxed_in": "r²SCAN", "starting_structure": "a measured one from the Crystallography Open Database"}, "ground_state": {"method": "r²SCAN", "program": "our DFT code", "energy_above_hull_meV_per_atom": 0, "magnetic_order": "none"}, "notes_on_the_results": {"notes": ["VASP then ran HSE06 on three of the defect's structures and on the perfect cell, with the atoms held. Those are the states that were stable in r²SCAN or might become so, and the hybrid hasn't tested any other charge. The valence-band top is the perfect cell's highest level, moved by r²SCAN's step from its k-point to the true top, and the gap of 4.3 eV is HSE06's by our DFT code. These values leave out spin–orbit coupling, which narrows the ground state's gap by 0.23 eV.", "As the Fermi level rises through the gap, the defect's charge goes from +1 to 0, then −1. (+1/0) lies 1.59 eV above the valence-band top and 2.66 eV below the conduction-band bottom. (0/−1) lies 2.07 eV above the valence-band top and 2.18 eV below the conduction-band bottom.", "Counting from the valence-band top, the study from r²SCAN's energies, in the same gap, has (+1/0) at 1.49 eV; (0/−1) at 2.09 eV.", "At a charge of −1, it has 4 O at 2.22 Å, where Bi had 4 O at 2.20 Å. At a charge of 0, with one unpaired electron and 50% of the atoms' spin on one Sn, it has 4 O at 2.09 Å, where Bi had 4 O at 2.20 Å. At a charge of +1, it has 4 O at 1.99 Å, where Bi had 4 O at 2.20 Å, and lies 0.9 Å off the site.", "The remaining notes are on the crystal's structure and ground state.", "Without spin–orbit coupling, a wide gap in r²SCAN of an oxide of Bi is typically within about 10% of the measured edge of absorption."], "on_the_method": {"known_error": "Twenty donors' levels were 0.13 eV from measured ones on average, but the eight deeper than 0.1 eV were 0.3 off and the worst 1.2."}}, "run_times": {"this_property": ["Our DFT code, r²SCAN single point (10 atoms, 48 k-points): 7 s on 4 vCPUs (AMD EPYC).", "Our DFT code, HSE06 single point with band energies (10 atoms, 36 k-points, bands at 2 k-points): 43 s on 16 vCPUs (Intel Xeon).", "Our DFT code, r²SCAN single point with band energies (10 atoms, 90 k-points, bands at 4 k-points): 9 s on 4 vCPUs (Intel Xeon).", "Our DFT code, r²SCAN DFPT Γ-point phonons, permittivity and Born charges with their ground state (10 atoms, 48 k-points, further k-points of its own for the field's response): 22 s on 16 vCPUs (AMD EPYC).", "pydefect, finite-size charge corrections, 10 runs: 2 to 3 s each on 4 vCPUs (AMD EPYC), summing to 21 s.", "Its runs, timed or not, include those on the perfect crystal, and the semilocal search for the defect's structures."]}}